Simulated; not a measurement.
{"property": "core-level binding energies and their shifts (XPS)", "surface": "amorphous HfO₂ with 6.7 OH per nm²", "species": "MoOCl4 (tetrachlorooxomolybdenum), after a reaction on the surface. It is split into Cl3MoO (bonded to the surface's O) and Cl (bonded to the surface's Hf). Within the adsorbate 1 Mo–Cl bond opened. Within the slab 1 Hf–O and 1 O–H bonds opened and 2 Hf–O and 1 O–H bonds formed.", "structure_from": "r²SCAN+rVV10 in our DFT code relaxed it, after a search with a learned potential. That search was for the whole adsorbate and met this product on the way, so other products may lie lower, and the barrier to it wasn't calculated. In that functional it lies at -2.23 eV from the clean slab and the free adsorbate.", "series": ["Core levels of the products of the adsorption of compounds of Mo on amorphous HfO₂ with 6.7 OH per nm², changing the ligands", "Core levels of the products of the adsorption of MoOCl4 on hydroxylated amorphous oxides, changing the oxide"], "slab": "The slab was cut from a glass that the learned potential PET-MAD-S 1.6 quenched from the melt, and that r²SCAN+rVV10 relaxed to zero stress. Its lower part is held, and carries three split water molecules. That potential placed the water, and annealed the slab, and r²SCAN+rVV10 then chose among several forms. Here its cell has 64 O, 28 Hf, 14 H, Mo and 4 Cl in all, on 1.19 nm², which makes 0.84 of the added species per nm². This is one patch of 1.2 nm² of one glass, whose sites differ from each other and from other patches'.", "definition": "A binding energy is the energy that takes one electron out of that atom's core shell, with the other electrons relaxed and the nuclei held, as in the main line of an X-ray photoelectron spectrum (XPS). It counts from the clean face's vacuum level, with the substrate's own lines held where they are on the clean face, as spectra are aligned in practice. A measured spectrum counts from the sample's Fermi level, and so lies several eV lower, so it's the distances between the lines here, the substrate's included, that compare with one. A shift is this line less the other, so that a positive one is a higher binding energy. Its initial-state part is the change in the depth of the shell's Kohn–Sham level without a hole, and its final-state part is the rest, which is negative where the hole is better screened. Satellites, multiplets and vibrations are left out.", "method": "Plane-wave PAW DFT in VASP 6.6.1, in r²SCAN, HSE06 and PBEsol, all on that one structure, with a cutoff of 450 eV, real-space projectors, Gaussian smearing of 0.05 eV, the Γ point, and the Coulomb kernel cut off across the vacuum. The PAW files are O, Hf_sv_GW, H, Mo_sv and Cl_GW. Each energy is the difference of two self-consistent total energies, with and without the hole (ΔSCF). The hole is spherical and has no spin, and the rest of the core is frozen. The runs have no spin. The electron leaves the slab. Our own classical correction turns the thin slab, with a hole in every cell, into a thick solid with one hole. It treats the hole as a charge in a layered dielectric (after Komsa and Pasquarello, Phys. Rev. Lett. 110, 095505, 2013), whose permittivity is the slab's own answer to a field in r²SCAN. With a hole the bands' fillings are held, with few or no empty bands, so VASP's warnings of too few bands and of their order are expected. The energy is minimised until a step gains under 3 meV, or for at most 16 steps (twice, if those still gain over 30), in PBEsol from the ground state's orbitals, and then in each other functional from the last one's. That aims at the state which grows out of the ground state, though where the hole pulls an empty level down, electrons can drift into it. Charges are Bader's, from critic2, and count the hole's own. They're only a rough guide to a shift, since a hole makes its atom's basin swell, and the border between two atoms of one element moves easily. So a species' gain of Bader electrons overstates what the hole draws from the slab, most of all where its atom is bonded to the surface. A bond here is a distance within about 0.4 Å of the sum of two covalent radii.", "scale": "", "known_errors": "Our lab check was on OH, water and small molecules on oxides, half of them on TiO₂. r²SCAN missed 14 measured shifts between two lines of one element in one sample by 0.30 eV on average, or 11% of their mean size (HSE06 by 0.31 eV and PBEsol by 0.29 eV), and by 1.1 at most, and had the right sign in 14 of the 14 of 0.2 eV or more. It missed 4 distances between lines of unlike elements by 0.34 eV on average, or 0.16% (HSE06 by 0.26 eV and PBEsol by 0.53 eV), and by 0.5 at most. That met our own marks. It had no case like this one, with such a species on this sort of substrate, so these values' errors may be larger. A transition metal's own line in a compound is less sure: r²SCAN missed 6 measured shifts of Ti, Cr, Fe and Co between gases by 0.45 eV on average, or 18% (HSE06 by 0.30 eV). The scale of Mo and Hf is set in a metallic crystal, and carries over to other materials less well. On such scales r²SCAN's binding energies of gases were off from measurements by -0.1 to +0.1 eV for Sn, -1.2 to -0.3 eV for Ti, -1.1 to -0.3 eV for Cr, +0.3 to +0.4 eV for Fe and +0.2 to +0.9 eV for Co (at most 0.3%), and no other element was tested. A distance between such a line and another element's has that error too, and shifts between like compounds should be surer. On the molecules by which we chose the PAW files, r²SCAN's shifts differed on average from those of all-electron PySCF, whose whole core relaxes, by 0.17 eV for Mo (3%; 4 molecules; 0.04 eV in the final-state part alone), 0.09 eV for Cl (3%; 7 molecules; 0.03 eV in the final-state part alone), 0.03 eV for O (2%; 8 molecules; 0.05 eV in the final-state part alone) and 0.04 eV for Hf (2%; 3 molecules; 0.25 eV in the final-state part alone). In tests on a few insulators and semiconductors, a line moved by 0.03 eV on average and 0.16 at most with the holes twice as far apart, at the same coverage (21 holes, in PBEsol); by 0.03 eV on average and 0.10 at most with a thicker slab (9 holes, in PBEsol); by 0.01 eV on average and 0.08 at most with a finer k-mesh (15 holes, in PBEsol); by 0.03 eV on average and 0.13 at most with a cutoff of 600 eV and exact projectors (9 holes, in r²SCAN). Between our thin slabs of one compound, the distance of the substrate's own lines from each other varies by up to about 0.4 eV (0.7 in SrTiO₃). No shift of a surface species from a free molecule was checked against measurements, and such a one also has the error of the face's vacuum level. The lines are for this coverage, and include the field of the species in the other cells. In three PBEsol tests outside metals, a quarter of the coverage moved a line by 0.14 to 0.37 eV, or 14 to 27% of the species' change to the vacuum level. A line also depends on its structure: bonds 0.02 Å shorter moved one molecule's Hf 4f by 0.22 eV.", "not_calculated": "The lines of 2 further sorts of atom in or beside the species.", "substrate": {"about": "Its own lines are of a hole on one atom near the clean slab's middle, which is only 6 Å under its outermost atoms, moved by their initial-state shifts to the mean of that element's atoms there.", "binding_energy_eV": {"Hf 4f7/2": {"r²SCAN": 20.53, "HSE06": 20.5, "PBEsol": 20.19}, "O 1s": {"r²SCAN": 534.35, "HSE06": 534.35, "PBEsol": 534.51}}, "standard_deviation_of_those_atoms'_levels_in_r²SCAN_eV": {"Hf": 0.2, "O": 0.3}, "electronic_permittivity_in_the_slab's_middle_in_r²SCAN": 4.4, "change_of_the_vacuum_level_from_the_clean_face's_in_r²SCAN_eV": 1.51}, "lines": [{"line": "Mo 3d5/2", "atom": "Mo1", "which_is": "Mo in Cl4MoO, bonded to O and 4 Cl, and to O of the surface", "atoms_like_it_with_itself": 1, "bond_lengths_ang": {"O": [1.67], "Cl": [2.29, 2.31, 2.41, 2.91], "surface O": [1.83]}, "height_over_the_clean_face's_outermost_heavy_atom_ang": 1.8, "rerun": "So r²SCAN and HSE06 were run again from r²SCAN's own ground state, which stops sooner, with less of that transfer, and those are the values here. Where a transfer is real, the first value may be the better one. PBEsol's correction for the images takes the new dipole too. At first r²SCAN gave 236.88 eV.", "doubt": "Its energy was slow to settle, probably as electrons drifted into a level that the hole pulls down. So every functional's value may include some or all of that transfer, and a measured line may be split, or lie higher. The functionals differ by over 1 eV, which is far more than usual.", "binding_energy_eV": {"r²SCAN": 237.31, "HSE06": 238.06, "PBEsol": 236.69}, "shifts": [{"from": "free MoOCl4's Mo bonded to O and 4 Cl", "eV": {"r²SCAN": -2.77, "HSE06": -2.73, "PBEsol": -2.84}, "initial-state_part_in_r²SCAN_eV": -1.64, "final-state_part_in_r²SCAN_eV": -1.13}], "in_r²SCAN": {"bader_charge_without_and_with_the_hole_e": [2.5, 2.13], "species'_gain_of_bader_electrons_with_the_hole": 0.45, "correction_for_the_hole's_images_already_included_eV": 3.11}}, {"line": "Cl 2p3/2", "atom": "Cl2", "which_is": "Cl in Cl4MoO, bonded to Mo, and to Hf of the surface", "atoms_like_it_with_itself": 1, "bond_lengths_ang": {"Mo": [2.91], "surface Hf": [2.55]}, "height_over_the_clean_face's_outermost_heavy_atom_ang": 0.9, "binding_energy_eV": {"r²SCAN": 202.82, "HSE06": 202.88, "PBEsol": 202.83}, "shifts": [{"from": "free MoOCl4's Cl bonded to Mo", "eV": {"r²SCAN": -2.97, "HSE06": -2.96, "PBEsol": -2.98}, "initial-state_part_in_r²SCAN_eV": -2.39, "final-state_part_in_r²SCAN_eV": -0.58}], "in_r²SCAN": {"bader_charge_without_and_with_the_hole_e": [-0.7, 0.03], "species'_gain_of_bader_electrons_with_the_hole": 0.16, "correction_for_the_hole's_images_already_included_eV": 3.06}}, {"line": "O 1s", "atom": "O3", "which_is": "O in Cl4MoO, bonded to Mo", "atoms_like_it_with_itself": 1, "bond_lengths_ang": {"Mo": [1.67]}, "height_over_the_clean_face's_outermost_heavy_atom_ang": 2.1, "doubt": "Its energy was slow to settle, probably as electrons drifted into a level that the hole pulls down. So every functional's value may include some or all of that transfer, and a measured line may be split, or lie higher. ", "binding_energy_eV": {"r²SCAN": 536.14, "HSE06": 536.32, "PBEsol": 536.12}, "shifts": [{"from": "the substrate's own line", "eV": {"r²SCAN": 1.79, "HSE06": 1.97, "PBEsol": 1.61}, "initial-state_part_in_r²SCAN_eV": 2.13, "final-state_part_in_r²SCAN_eV": -0.34}, {"from": "free MoOCl4's O bonded to Mo", "eV": {"r²SCAN": -2.98, "HSE06": -2.91, "PBEsol": -3.0}, "initial-state_part_in_r²SCAN_eV": -1.92, "final-state_part_in_r²SCAN_eV": -1.06}], "in_r²SCAN": {"bader_charge_without_and_with_the_hole_e": [-0.71, -0.5], "species'_gain_of_bader_electrons_with_the_hole": 0.26, "correction_for_the_hole's_images_already_included_eV": 3.18}}, {"line": "Cl 2p3/2", "atom": "Cl4", "which_is": "Cl in Cl4MoO, bonded to Mo", "atoms_like_it_with_itself": 3, "bond_lengths_ang": {"Mo": [2.29]}, "height_over_the_clean_face's_outermost_heavy_atom_ang": 3.8, "doubt": "Its energy was slow to settle, probably as electrons drifted into a level that the hole pulls down. So every functional's value may include some or all of that transfer, and a measured line may be split, or lie higher. ", "binding_energy_eV": {"r²SCAN": 202.98, "HSE06": 203.09, "PBEsol": 202.99}, "shifts": [{"from": "free MoOCl4's Cl bonded to Mo", "eV": {"r²SCAN": -2.82, "HSE06": -2.75, "PBEsol": -2.82}, "initial-state_part_in_r²SCAN_eV": -1.87, "final-state_part_in_r²SCAN_eV": -0.95}], "in_r²SCAN": {"bader_charge_without_and_with_the_hole_e": [-0.45, 0.12], "species'_gain_of_bader_electrons_with_the_hole": 0.26, "range_of_the_like_atoms'_initial-state_shifts_from_this_one_eV": [-0.22, 0.07], "correction_for_the_hole's_images_already_included_eV": 3.29}}, {"line": "Hf 4f7/2", "atom": "Hf5", "which_is": "surface Hf bonded to 6 O, and to Cl of the species", "atoms_like_it_with_itself": 1, "bond_lengths_ang": {"O": [2.01, 2.15, 2.15, 2.15, 2.16, 2.29], "species Cl": [2.55]}, "height_over_the_clean_face's_outermost_heavy_atom_ang": -1.4, "binding_energy_eV": {"r²SCAN": 21.31, "HSE06": 21.34, "PBEsol": 20.88}, "shifts": [{"from": "the substrate's own line", "eV": {"r²SCAN": 0.78, "HSE06": 0.85, "PBEsol": 0.69}, "initial-state_part_in_r²SCAN_eV": 0.66, "final-state_part_in_r²SCAN_eV": 0.12}], "in_r²SCAN": {"bader_charge_without_and_with_the_hole_e": [2.65, 2.77], "correction_for_the_hole's_images_already_included_eV": 2.88}}, {"line": "O 1s", "atom": "O6", "which_is": "surface O bonded to Hf, and to Mo of the species", "atoms_like_it_with_itself": 1, "bond_lengths_ang": {"Hf": [2.15], "species Mo": [1.83]}, "hydrogen_bonds": ["accepted from O, 1.49 Å from the H"], "height_over_the_clean_face's_outermost_heavy_atom_ang": 0.0, "binding_energy_eV": {"r²SCAN": 535.43, "HSE06": 535.48, "PBEsol": 535.5}, "shifts": [{"from": "the substrate's own line", "eV": {"r²SCAN": 1.08, "HSE06": 1.13, "PBEsol": 0.99}, "initial-state_part_in_r²SCAN_eV": 1.28, "final-state_part_in_r²SCAN_eV": -0.2}], "in_r²SCAN": {"bader_charge_without_and_with_the_hole_e": [-1.08, -0.72], "correction_for_the_hole's_images_already_included_eV": 3.12}}, {"line": "O 1s", "atom": "O7", "which_is": "surface O bonded to 2 H and Hf", "atoms_like_it_with_itself": 1, "bond_lengths_ang": {"H": [0.96, 1.02], "Hf": [2.2]}, "hydrogen_bonds": ["donated to O, 1.49 Å from the H"], "height_over_the_clean_face's_outermost_heavy_atom_ang": -1.1, "binding_energy_eV": {"r²SCAN": 538.41, "HSE06": 538.44, "PBEsol": 538.27}, "shifts": [{"from": "the substrate's own line", "eV": {"r²SCAN": 4.06, "HSE06": 4.09, "PBEsol": 3.76}, "initial-state_part_in_r²SCAN_eV": 2.31, "final-state_part_in_r²SCAN_eV": 1.75}], "in_r²SCAN": {"bader_charge_without_and_with_the_hole_e": [-1.3, -0.87], "correction_for_the_hole's_images_already_included_eV": 2.89}}, {"line": "O 1s", "atom": "O8", "which_is": "surface O bonded to 3 Hf", "atoms_like_it_with_itself": 1, "bond_lengths_ang": {"Hf": [2.0, 2.07, 2.16]}, "height_over_the_clean_face's_outermost_heavy_atom_ang": -3.9, "binding_energy_eV": {"r²SCAN": 534.16, "HSE06": 534.16, "PBEsol": 534.31}, "shifts": [{"from": "the substrate's own line", "eV": {"r²SCAN": -0.19, "HSE06": -0.19, "PBEsol": -0.2}, "initial-state_part_in_r²SCAN_eV": -0.25, "final-state_part_in_r²SCAN_eV": 0.06}], "in_r²SCAN": {"bader_charge_without_and_with_the_hole_e": [-1.27, -0.78], "correction_for_the_hole's_images_already_included_eV": 2.61}}], "agreement_of_the_functionals": {"shifts_whose_sign_they_agree_on": 9, "shifts_whose_sign_they_disagree_on": 0, "their_mean_span": "0.14 eV, or 7% of the shifts' mean size"}, "clean_face's_top_atoms'_binding_energies_in_r²SCAN_eV": ["O bonded to H and 2 Hf, 2.6 Å deep: 535.39", "O bonded to H and 2 Hf, 1.3 Å deep: 536.52", "Hf bonded to 6 O, 3.3 Å deep: 20.79", "O bonded to H and Hf, 1.5 Å deep: 535.20", "Hf bonded to 7 O, 3.3 Å deep: 20.74", "O bonded to 3 Hf, 3.4 Å deep: 534.43", "O bonded to 4 Hf, 3.5 Å deep: 533.94", "O bonded to 4 Hf, 3.2 Å deep: 534.44"], "structure": {"about": "In Å, with z along the outward normal. The atoms with lines are numbered, and the rest of the species and the slab's nearest atoms follow.", "cell_ang": [[11.045, 0.0, 0.0], [-0.301, 10.819, 0.0], [0.0, 0.0, 27.0]], "atoms": ["Mo1 0.00 0.00 0.00", "Cl2 -2.28 -1.56 -0.93", "O3 1.34 0.93 0.33", "Cl4 -1.08 -0.20 2.01", "Hf5 -1.17 -1.21 -3.20", "O6 0.10 -0.16 -1.82", "O7 1.97 1.10 -2.92", "O8 -1.48 -3.43 -5.71", "Cl -1.49 1.86 -0.40", "Cl 0.93 -2.09 0.31", "H 2.70 1.30 -2.33", "H 1.23 0.63 -2.40", "Hf -0.60 -4.59 -4.34", "O -2.07 -1.02 -4.99", "Hf -3.41 -2.86 -5.23", "O 0.45 -0.48 -4.40", "O 0.10 -2.93 -3.11", "Hf -1.27 -2.23 -7.49", "O -2.29 0.63 -3.12", "H -2.28 1.16 -2.30", "Hf 2.20 0.47 -5.01", "O -2.35 -3.17 -3.36", "H -2.73 -3.30 -2.48", "H 0.27 -0.94 -5.28", "O -3.25 -2.08 -7.15", "O -1.03 -4.09 -8.24", "O -0.85 -6.07 -5.74", "O 0.48 -1.79 -6.68", "H 1.05 -2.78 -3.11", "O 1.15 -4.25 -5.31", "O -3.79 -4.96 -5.22", "O 4.22 0.67 -4.67", "O 2.55 2.54 -5.39", "H 0.88 -6.75 -3.02"]}, "run_times": ["the ground state of a slab in VASP, in PBEsol and then r²SCAN and then HSE06, with its answer to a field (111 atoms): 2,938 s on 16 vCPUs (AMD EPYC).", "a core hole of a slab in VASP, in PBEsol and then r²SCAN and then HSE06, 8 runs (111 atoms): 1,387 to 2,143 s each on 16 vCPUs (AMD EPYC, Intel Xeon).", "a core hole of a slab in VASP, in r²SCAN and then HSE06 (111 atoms): 2,057 s on 16 vCPUs (AMD EPYC)."]}